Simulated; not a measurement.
{"layers_of": "C6H6", "formula": "C6H6", "series": "Only the coverage changes.", "abbreviations": {"C6H6": "benzene, C6H6"}, "face": "Al₃Ti(110)", "about": "Part of a network of reactions for the thermal atomic layer deposition of Al3Ti on itself. The slab was cut from the crystal at rev-vdW-DF2's lattice (a = 3.833, c = 8.610 Å), and is 8.1 Å thick, with its lowest 57% of atoms held and Al outermost. In rev-vdW-DF2 it had the lowest surface energy of 23 endings of 9 low-index faces that aren't polar, each in its smallest cell, at chemical potentials midway between those of the film's equilibria with its two neighbouring solids. In rev-vdW-DF2's tests of this slab with Cl, CO and an adatom, a finer k-mesh than the energies' moved an energy of adsorption by up to 0.03 eV (1.9%), a wider cell (where the site was the same) by 0.007 eV (0.5%), and more held layers by 0.07 eV (4.5%), where the percentages are of those energies' mean size.", "method": "Plane-wave PAW DFT in our DFT code. rev-vdW-DF2 made the structures and vibrations, from starts that learned potentials proposed, and r²SCAN+rVV10, optB88-vdW and RPBE are single points on those structures. optB88-vdW is close kin to rev-vdW-DF2, so their agreement shows little. RPBE has no dispersion, so it binds large fragments too weakly, to the slab and to each other. A star marks what is adsorbed. Energies are electronic, with no zero-point energy unless they say so. PET-MAD ran with D3 dispersion. The slab is Al88Ti24, with its lowest 64 atoms held, in a cell of 1.87 nm² by 27.5 Å, with a dipole correction. Its k-mesh is 2×2 shifted for structures and 2×2 shifted for energies, which are extrapolated from a Gaussian smearing of 0.2 eV. Each energy had a search for lower electronic states. rev-vdW-DF2's also tested for a magnet, and the other methods have spin only where it found one. Each layer is the lowest that was found with every copy whole and touching the slab, and with no atom of the slab over about 1.8 Å from its site. It has to repeat with the cell, so an order that doesn't fit is missed. Copies may not come within bonding distance, of about 1.25 single bonds, except by metal, Si or B atoms, or as bare P. Nothing here tests a layer against breaking up, or against a compound of the film. The cell holds only a few copies, and some counts can't pack evenly in it. So where the binding jumps, and by how much, depends on the cell as well as on the ligand. ", "known_errors": ["Against 9 binding energies of H, O and small molecules on Ru, Rh and Ir, derived from measurements, the mean absolute error was 0.33 eV (29% of the mean size) in rev-vdW-DF2, 0.49 (43%) in r²SCAN+rVV10, 0.33 (29%) in optB88-vdW and 0.29 (25%) in RPBE. In rev-vdW-DF2, all of them were too strong. RPBE's error is mostly that of NH₃ and two alkanes, which it binds too weakly or not at all. In rev-vdW-DF2, 7 differences between them of over 0.2 eV (0.61 on average) were 25% off, and 100% had the right sign. So rev-vdW-DF2 missed our pass mark (0.2 eV and 25%, with differences under 50% off and 85% right in sign). Trends between faces are barely tested. No measured case had a halogen, a precursor or a large ligand, or was on Mo or a compound.", "Against the 7 densest layers seen in vacuum on Ru and Rh, the mean absolute error was 0.10 of a layer (17% of the mean size) in rev-vdW-DF2, 0.14 (23%) in r²SCAN+rVV10, 0.10 (17%) in optB88-vdW and 0.08 (14%) in RPBE. Ours end where one more molecule binds by under 30 kT, partly at assumed temperatures, and Cl's and Br's were 56% and 31% too dense in rev-vdW-DF2, though slow sticking may limit the measured ones. Against 2 measured falls of binding with coverage on Ru, the mean absolute error was 0.18 eV (41% of the mean size) in rev-vdW-DF2, 0.15 (34%) in r²SCAN+rVV10, 0.18 (40%) in optB88-vdW and 0.07 (16%) in RPBE. So rev-vdW-DF2 met our pass mark (20% in the layers, and 0.2 eV and 50% in the falls). No measured case was of a large ligand, or on Mo or a compound.", "For 42 random fragments and faces, a search twice as long from another seed differed by 0.010 eV a copy on average over 216 counts (4% of their mean change with coverage), and 0.24 at worst, where no atom of the slab had moved by over 0.8 Å. Where one had, it was 0.037 eV a copy on average over 69 counts (11% of their mean change with coverage), and 0.23 at worst.", "In 54 random cases with no spin in the narrower cells, VASP's r²SCAN+rVV10 gave the changes in a copy's mean energy with coverage within 0.011 eV of this program's on average (2.4% of their mean size), and 0.05 eV at worst."], "search": "At each count the learned potential PET-MAD began 64 to 96 relaxations, of ordered and random arrangements and of changes to the lowest. Another learned potential also ranked the lowest, with short anneals. DFT relaxed up to 5 of each count, and a lower one may exist.", "reaction": "C6H6(g) → C6H6*", "how_to_read": "A further copy's energy is the mean for those added since the row before. Structures have z from the clean slab's highest atom, and leave out H. Distances between copies leave out H.", "clean_face_in_rev-vdW-DF2": {"sides_Å": [[13.84, 0.0], [-3.14, 13.48]], "repeats_of_its_smallest_cell": 8, "work_function_eV": 4.31, "highest_atoms_Å": "Ti 8.03 10.11 -1.28; Ti -1.57 6.74 -1.28; Ti 3.23 8.43 -1.28; Ti 7.48 5.06 -1.28; Ti 11.72 1.69 -1.28; Ti 2.68 3.37 -1.28; Ti 6.92 0.00 -1.28; Ti -1.01 11.80 -1.28; Al 5.91 11.80 -1.10; Al 10.15 8.43 -1.10; Al 1.11 10.11 -1.10; Al 5.35 6.74 -1.10; Al 9.60 3.37 -1.10; Al 0.55 5.06 -1.10; Al 4.80 1.69 -1.10; Al 0.00 0.00 -1.10; Al 5.63 9.27 0.00; Al 9.88 5.90 0.00; Al 0.83 7.59 0.00; Al 5.08 4.21 0.00; Al 9.32 0.84 0.00; Al 0.28 2.53 0.00; Al 1.39 12.64 0.00; Al 10.43 10.96 0.00; Al 3.51 10.96 0.00; Al 7.75 7.59 0.00; Al -1.29 9.27 0.00; Al 2.95 5.90 0.00; Al 7.20 2.53 0.00; Al 12.00 4.21 0.00; Al 2.40 0.84 0.00; Al 8.31 12.64 0.00"}, "layers": [{"copies": 1, "per_nm²": 0.5, "each_further_copy_eV": {"rev-vdW-DF2": -0.52, "r²SCAN+rVV10": -0.52, "optB88-vdW": -0.59, "RPBE": 0.19, "range": "0.78 eV, 171% of their mean size (0.07 eV without RPBE)", "signs": "differ, but only by RPBE's"}, "in_rev-vdW-DF2": {"copies_by_their_bonds": {"no bond to the slab": 1}, "mean_bader_charge_e": -0.04, "work_function_eV": 4.08, "largest_move_of_a_slab_atom_Å": 0.01, "structure_Å": "C -3.59 15.31 3.14; C -2.74 16.43 3.05; C -3.28 17.72 3.01; C -4.67 17.89 3.05; C -5.51 16.78 3.14; C -4.97 15.49 3.19"}}, {"copies": 2, "per_nm²": 1.1, "each_further_copy_eV": {"rev-vdW-DF2": -0.5, "r²SCAN+rVV10": -0.5, "optB88-vdW": -0.6, "RPBE": 0.23, "range": "0.83 eV, 181% of their mean size (0.10 eV without RPBE)", "signs": "differ, but only by RPBE's"}, "mean_of_all_copies_eV": {"rev-vdW-DF2": -0.51, "r²SCAN+rVV10": -0.51, "optB88-vdW": -0.6, "RPBE": 0.21}, "in_rev-vdW-DF2": {"copies_by_their_bonds": {"no bond to the slab": 2}, "to_the_nearest_other_copy_Å": "4.19", "mean_bader_charge_e": -0.05, "work_function_eV": 3.95, "largest_move_of_a_slab_atom_Å": 0.01, "structure_Å": "C 8.76 0.29 3.20; C 7.37 0.44 3.29; C 6.80 1.71 3.23; C 7.62 2.84 3.11; C 9.01 2.70 3.04; C 9.58 1.42 3.08; C 1.35 3.19 3.29; C 0.17 2.44 3.16; C 0.23 1.05 3.04; C 1.47 0.40 3.05; C 2.65 1.15 3.19; C 2.58 2.54 3.31"}}, {"copies": 3, "per_nm²": 1.6, "each_further_copy_eV": {"rev-vdW-DF2": -0.51, "r²SCAN+rVV10": -0.5, "optB88-vdW": -0.62, "RPBE": 0.21, "range": "0.83 eV, 180% of their mean size (0.12 eV without RPBE)", "signs": "differ, but only by RPBE's"}, "mean_of_all_copies_eV": {"rev-vdW-DF2": -0.51, "r²SCAN+rVV10": -0.51, "optB88-vdW": -0.61, "RPBE": 0.21}, "in_rev-vdW-DF2": {"copies_by_their_bonds": {"no bond to the slab": 3}, "to_the_nearest_other_copy_Å": "4.23 to 4.26", "mean_bader_charge_e": -0.05, "work_function_eV": 3.87, "largest_move_of_a_slab_atom_Å": 0.02, "structure_Å": "C 1.22 12.33 3.16; C 1.50 13.70 3.07; C 0.46 14.63 3.09; C -0.87 14.19 3.19; C -1.14 12.82 3.29; C -0.10 11.89 3.27; C 7.32 6.88 3.20; C 8.26 7.91 3.09; C 9.62 7.62 3.07; C 10.05 6.29 3.14; C 9.12 5.26 3.25; C 7.75 5.55 3.28; C 1.78 8.08 3.50; C 0.64 7.30 3.28; C 0.76 5.92 3.08; C 2.03 5.33 3.09; C 3.17 6.11 3.30; C 3.04 7.48 3.51"}}, {"copies": 4, "per_nm²": 2.1, "each_further_copy_eV": {"rev-vdW-DF2": -0.52, "r²SCAN+rVV10": -0.49, "optB88-vdW": -0.65, "RPBE": 0.29, "range": "0.94 eV, 193% of their mean size (0.16 eV without RPBE)", "signs": "differ, but only by RPBE's"}, "mean_of_all_copies_eV": {"rev-vdW-DF2": -0.51, "r²SCAN+rVV10": -0.5, "optB88-vdW": -0.62, "RPBE": 0.23}, "in_rev-vdW-DF2": {"copies_by_their_bonds": {"no bond to the slab": 4}, "to_the_nearest_other_copy_Å": "4.22 to 4.25", "mean_bader_charge_e": -0.06, "work_function_eV": 3.83, "largest_move_of_a_slab_atom_Å": 0.01, "structure_Å": "C 5.80 9.61 3.22; C 7.17 9.84 3.40; C 8.07 8.77 3.42; C 7.60 7.46 3.26; C 6.23 7.23 3.09; C 5.33 8.30 3.07; C 1.30 3.11 3.43; C 0.14 2.37 3.23; C 0.21 0.98 3.06; C 1.45 0.34 3.09; C 2.62 1.09 3.29; C 2.54 2.47 3.46; C -1.67 7.75 3.34; C -1.49 9.13 3.23; C -0.20 9.66 3.12; C 0.91 8.82 3.13; C 0.73 7.43 3.23; C -0.56 6.90 3.34; C 7.29 0.61 3.38; C 6.81 1.91 3.26; C 7.71 2.98 3.10; C 9.08 2.73 3.08; C 9.56 1.43 3.19; C 8.66 0.36 3.34"}}, {"copies": 6, "per_nm²": 3.2, "each_further_copy_eV": {"rev-vdW-DF2": 1.77, "r²SCAN+rVV10": 1.85, "optB88-vdW": 1.65, "RPBE": 3.24, "range": "1.59 eV, 75% of their mean size (0.20 eV without RPBE)", "signs": "agree"}, "mean_of_all_copies_eV": {"rev-vdW-DF2": 0.25, "r²SCAN+rVV10": 0.28, "optB88-vdW": 0.14, "RPBE": 1.23}, "in_rev-vdW-DF2": {"copies_by_their_bonds": {"no bond to the slab": 3, "C to 1 Al (×2)": 3}, "bonds_to_the_slab_Å": {"C–Al": "2.01 to 2.04"}, "to_the_nearest_other_copy_Å": "3.33 to 3.56", "work_function_eV": 4.25, "largest_move_of_a_slab_atom_Å": 0.4, "structure_Å": "C 8.26 7.79 3.33; C 7.66 6.55 3.56; C 6.33 6.48 3.98; C 5.60 7.66 4.18; C 6.20 8.90 3.95; C 7.53 8.97 3.52; C 8.75 0.92 4.38; C 9.08 0.35 3.19; C 8.49 0.86 1.93; C 8.03 2.33 2.01; C 7.44 2.70 3.32; C 7.80 2.02 4.44; C 3.43 11.45 3.19; C 2.68 12.60 3.46; C 1.29 12.51 3.56; C 0.66 11.27 3.42; C 1.41 10.13 3.15; C 2.80 10.22 3.03; C -3.15 10.49 4.42; C -3.39 11.19 3.29; C -2.70 10.82 2.02; C -2.24 9.34 1.98; C -1.79 8.81 3.29; C -2.23 9.36 4.44; C 12.17 1.79 3.22; C 13.55 1.78 2.98; C 14.23 2.99 2.80; C 13.53 4.21 2.85; C 12.15 4.21 3.08; C 11.48 3.00 3.28; C 3.80 3.25 3.74; C 4.12 2.99 2.45; C 3.75 3.98 1.39; C 3.58 5.42 1.92; C 2.94 5.48 3.26; C 3.07 4.45 4.12"}}, {"copies": 7, "per_nm²": 3.7, "each_further_copy_eV": {"rev-vdW-DF2": 4.06, "r²SCAN+rVV10": 4.22, "optB88-vdW": 4.15, "RPBE": 6.75, "range": "2.69 eV, 56% of their mean size (0.16 eV without RPBE)", "signs": "agree"}, "mean_of_all_copies_eV": {"rev-vdW-DF2": 0.79, "r²SCAN+rVV10": 0.84, "optB88-vdW": 0.71, "RPBE": 2.02}, "in_rev-vdW-DF2": {"copies_by_their_bonds": {"C to 1 Al (×2); H to 1 Ti": 3, "C to 1 Al (×2)": 2, "no bond to the slab": 1, "C to 1 Al; C to 1 Al and 1 Ti; H to 1 Ti": 1}, "bonds_to_the_slab_Å": {"C–Al": "2.01 to 2.08", "C–Ti": "2.66", "H–Ti": "1.99 to 2.09"}, "to_the_nearest_other_copy_Å": "3.22 to 3.48", "work_function_eV": 4.19, "largest_move_of_a_slab_atom_Å": 0.42, "structure_Å": "C 12.15 0.62 3.74; C 12.44 0.26 2.47; C 11.44 0.48 1.39; C 9.99 0.50 1.91; C 9.85 1.22 3.20; C 10.90 1.27 4.06; C 3.77 7.95 3.50; C 4.02 7.43 2.27; C 2.92 7.39 1.27; C 1.52 7.30 1.90; C 1.37 8.10 3.13; C 2.46 8.43 3.87; C 7.96 4.50 3.62; C 8.21 4.02 2.37; C 7.12 4.02 1.36; C 5.69 4.01 1.95; C 5.56 4.76 3.22; C 6.65 5.00 3.99; C 9.47 7.89 3.01; C 10.29 9.02 3.08; C 9.73 10.29 3.25; C 8.34 10.43 3.35; C 7.52 9.31 3.27; C 8.08 8.04 3.09; C -0.72 4.65 4.40; C -1.60 4.70 3.37; C -1.09 4.41 2.00; C -0.02 3.30 2.03; C 1.04 3.66 3.02; C 0.68 4.30 4.16; C -0.62 11.37 3.54; C -0.08 11.21 2.30; C -0.21 12.30 1.30; C -0.38 13.71 1.91; C -1.18 13.71 3.17; C -1.29 12.59 3.92; C 3.53 13.71 3.60; C 2.93 13.90 2.40; C 3.02 12.88 1.34; C 3.26 11.47 1.88; C 4.11 11.41 3.08; C 4.25 12.49 3.89"}}, {"copies": 8, "per_nm²": 4.3, "each_further_copy_eV": {"rev-vdW-DF2": 2.48, "r²SCAN+rVV10": 2.37, "optB88-vdW": 2.59, "RPBE": 5.18, "range": "2.81 eV, 89% of their mean size (0.22 eV without RPBE)", "signs": "agree"}, "mean_of_all_copies_eV": {"rev-vdW-DF2": 1.01, "r²SCAN+rVV10": 1.04, "optB88-vdW": 0.95, "RPBE": 2.42}, "in_rev-vdW-DF2": {"copies_by_their_bonds": {"C to 1 Al (×2); H to 1 Ti": 8}, "bonds_to_the_slab_Å": {"C–Al": "2.03 to 2.04", "H–Ti": "2.00"}, "to_the_nearest_other_copy_Å": "3.17", "work_function_eV": 4.17, "largest_move_of_a_slab_atom_Å": 0.26, "structure_Å": "C 3.35 13.98 3.45; C 2.70 14.00 2.26; C 2.88 12.90 1.29; C 3.25 11.55 1.94; C 4.08 11.67 3.14; C 4.17 12.84 3.83; C 11.84 7.23 3.45; C 11.19 7.26 2.26; C 11.37 6.15 1.29; C 11.74 4.81 1.94; C 12.58 4.93 3.14; C 12.66 6.10 3.83; C 8.05 4.75 3.45; C 8.23 4.12 2.26; C 7.11 4.04 1.29; C 5.71 4.10 1.94; C 5.64 4.94 3.14; C 6.76 5.28 3.83; C -0.44 11.49 3.45; C -0.26 10.86 2.26; C -1.38 10.79 1.29; C -2.78 10.84 1.94; C -2.85 11.68 3.14; C -1.73 12.02 3.83; C 2.24 3.86 3.45; C 1.59 3.89 2.26; C 1.77 2.78 1.29; C 2.14 1.44 1.93; C 2.98 1.55 3.14; C 3.06 2.72 3.83; C 3.80 8.12 3.45; C 3.98 7.49 2.26; C 2.86 7.42 1.29; C 1.47 7.47 1.94; C 1.39 8.31 3.14; C 2.52 8.65 3.83; C 12.30 1.38 3.45; C 12.47 0.75 2.26; C 11.35 0.67 1.29; C 9.96 0.73 1.94; C 9.88 1.57 3.14; C 11.01 1.91 3.83; C 7.60 10.60 3.45; C 6.95 10.63 2.26; C 7.13 9.52 1.29; C 7.50 8.18 1.94; C 8.33 8.30 3.14; C 8.41 9.47 3.83"}}], "denser_layers": "With 9 copies PET-MAD's relaxations left no such layer: two copies came within bonding distance (14 starts); a copy rose out of contact with the slab (12 starts); one of the slab's atoms left its site (5 starts); a copy broke up (1 start). DFT didn't try that count. Beyond 4 in the cell further copies are unbound against C6H6(g) in every method, so those rows are forced packings. A real layer may saturate well before that.", "unevenness": "In rev-vdW-DF2 these counts lie above patches of a thinner and a denser layer: 7 (0.79 eV a cell). Either the copies gather into islands, or the cell or the search missed a lower arrangement.", "lower_structures": ["In rev-vdW-DF2, with 7 in the cell, a start in which a copy rose out of contact with the slab ended 3.06 eV a cell lower, so that layer is at best metastable.", "In rev-vdW-DF2, with 8 in the cell, a start in which a copy rose out of contact with the slab ended 3.35 eV a cell lower, so that layer is at best metastable."], "whether_the_methods_agree_on_further_copies": {"margin_eV": 0.05, "on_each_member's_sign": {"agree": 3, "disagree": 4}, "on_each_pair's_order": {"agree": 15, "disagree": 1, "too_close_to_tell": 5}}, "notes_on_the_results": {"doubts": ["The layer of 5 has no energy. In DFT a copy rose out of contact with the slab."]}, "run_times": ["a search for a fragment's layers with the learned potential PET-MAD (232 atoms): 8,354 s on 16 vCPUs (AMD EPYC).", "anneals by molecular dynamics, and relaxations with a learned potential, and not DFT, 8 runs (124 to 208 atoms): 107 to 158 s each on one shared H100.", "relaxations with a learned potential, and not DFT, 8 runs (124 to 208 atoms): 2 to 5 s each on one shared H100.", "rev-vdW-DF2 relaxation of a slab in our DFT code, 37 runs (112 to 208 atoms): 39 to 1,030 s each on 16 vCPUs (AMD EPYC, Intel Xeon).", "rev-vdW-DF2 single point on a slab in our DFT code, with a search for lower electronic states, 9 runs (112 to 208 atoms): 21 to 374 s each on 16 vCPUs (AMD EPYC).", "r²SCAN+rVV10 single point on a slab in our DFT code, with a search for lower electronic states, 8 runs (112 to 208 atoms): 114 to 235 s each on 16 vCPUs (AMD EPYC).", "optB88-vdW single point on a slab in our DFT code, with a search for lower electronic states, 8 runs (112 to 208 atoms): 41 to 87 s each on 16 vCPUs (AMD EPYC).", "RPBE single point on a slab in our DFT code, with a search for lower electronic states, 8 runs (112 to 208 atoms): 27 to 68 s each on 16 vCPUs (AMD EPYC, Intel Xeon)."]}